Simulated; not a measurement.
{"formula": "CsTlCu2Se2", "space_group": "Cmcm", "property": "electric field gradients and quadrupole couplings", "method": {"name": "r²SCAN+rVV10", "program": "dft", "known_error": "In our tests on 74 crystals, 83 quadrupole couplings of various elements lay typically 10% from the measured ones, and within 25% four times in five, though small ones can be far off."}, "notes": ["The gradients are for atoms at rest. Vzz is the tensor's principal value of largest size. A coupling is the size of eQVzz/h, for the isotope's tabulated quadrupole moment Q (Stone, IAEA, INDC(NDS)-0833, 2021).", "Spin–orbit coupling is left out, which can move the gradients at and beside Tl. In our tests it moved some heavy elements' by next to nothing, and Bi's in Bi₂Se₃ by over half.", "We haven't compared a gradient at Tl with measurement, so the known error doesn't cover it.", "The remaining notes are on the crystal's structure and ground state.", "r²SCAN+rVV10 puts Cu's and Ag's filled d levels too high, so such a compound's gap is typically 0.6 to 1.1 eV too narrow, and can close.", "With spin–orbit coupling a gap in r²SCAN+rVV10 is usually too narrow, so it needn't be nearer the real one than the gap without."], "caution": "Some of these results are doubtful; see the notes after them.", "values": {"sites": {"Cs": {"Vzz_1e21_V_per_m2": 5.62, "asymmetry": 0.83, "isotope": "133Cs", "quadrupole_coupling_size_MHz": 0.466, "highest_NQR_line_MHz": 0.093}, "Tl": {"Vzz_1e21_V_per_m2": 8.62, "asymmetry": 0.81}, "Cu": {"Vzz_1e21_V_per_m2": -8.96, "asymmetry": 0.0, "Vzz_axis": "towards a neighbouring Se", "isotope": "63Cu", "quadrupole_coupling_size_MHz": 47.6, "highest_NQR_line_MHz": 23.8}, "Se": {"Vzz_1e21_V_per_m2": -11.6, "asymmetry": 0.65}}}, "structure": {"cell": {"a": 9.601, "b": 13.452, "c": 5.309}, "sites": [["Cs", "4c", 0, 0.1477, 0.25], ["Tl", "4c", 0, 0.643, 0.25], ["Cu", "8e", 0.2929, 0, 0], ["Se", "8g", 0.2302, 0.3648, 0.25]], "relaxed_in": "r²SCAN+rVV10", "starting_structure": "a calculated one from the Alexandria database"}, "ground_state": {"method": "r²SCAN+rVV10", "program": "dft", "energy_above_hull_meV_per_atom": 60, "magnetic_order": "none"}, "notes_on_the_results": {"notes": ["Among the atoms of Cu, Vzz lies along 2 different directions.", "By Löwdin's projections, Cu's d orbitals hold 9.75 electrons, and dxy + dx²−y² − (dxz + dyz)/2 − dz² is +0.14, with z along the axis of Vzz. These counts move charge from anions to cations, so they compare only between sites with like neighbours, and to about 0.03 electron. A positive imbalance makes Vzz more positive, but uneven p orbitals, which aren't counted, often outweigh it.", "Where the asymmetry is near 1, Vzz's sign and axis say little.", "The remaining notes are on the crystal's structure and ground state.", "The crystal's relaxation moved far from the starting structure."]}, "run_times": {"this_property": ["r²SCAN+rVV10 single point with electric field gradients (12 atoms, 120 k-points): 45 s on 4 vCPUs (Intel Xeon).", "r²SCAN+rVV10 single point (12 atoms, 120 k-points): 61 s on 4 vCPUs (Intel Xeon).", "Together these used 7.1 vCPU-minutes."]}}